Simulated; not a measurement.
{"formula": "BaMgPdZn2", "space_group": "Imm2", "property": "plasma frequency and Fermi velocity", "method": {"name": "r²SCAN", "program": "The DFT code and BoltzTraP2 26.3.1", "known_error": "In our tests on 28 metals, its plasma frequencies missed the measured ones by 13% in the median and were mostly too high, most of all in the magnets Fe and FeSn, at 1.7 and 2.6 times the measured."}, "notes": ["BoltzTraP2 interpolated the bands from 787 irreducible k-points. The sums over the Fermi surface are at 300 K, without spin–orbit coupling. The plasma frequency is Drude's, unscreened. All electrons are taken to have one mean free path λ, which isn't calculated. Correlations that make electrons heavier are left out."], "values": {"plasma_frequency_eV": 4.71, "rms_fermi_velocity_1e5_m_per_s": 6.43, "resistivity_times_mean_free_path_1e-16_ohm_m2": 15.6, "lowest_plasma_frequency_eV": 4.13, "highest_plasma_frequency_eV": 5.08, "resistivity_times_mean_free_path_along_best_axis_1e-16_ohm_m2": 13.4, "resistivity_times_mean_free_path_along_worst_axis_1e-16_ohm_m2": 19.9}, "structure": {"cell": {"a": 4.348, "b": 4.415, "c": 11.852}, "sites": [["Ba", "2a", 0, 0, 0], ["Mg", "2b", 0, 0.5, 0.2427], ["Pd", "2a", 0, 0, 0.6111], ["Zn", "2a", 0, 0, 0.3839], ["Zn", "2b", 0, 0.5, 0.7431]], "relaxed_in": "r²SCAN", "starting_structure": "a calculated one from the Alexandria database"}, "ground_state": {"method": "r²SCAN", "program": "dft", "energy_above_hull_meV_per_atom": 73, "magnetic_order": "none"}, "notes_on_the_results": {"notes": ["The plasma frequency is 5.08 eV along b, 4.86 along a and 4.13 along c, with a root mean square of 4.71. On their own k-mesh, these sums have 0.47 states per eV and atom at the Fermi level.", "The resistivity times λ is 13.4 × 10⁻¹⁶ Ω m² along b, 14.8 along a and 19.9 along c, with a harmonic mean of 15.6."]}, "run_times": {"this_property": ["r²SCAN single point with band energies, 4 runs (5 atoms, 392 k-points): from 24 s (bands at 143 k-points) to 39 s (bands at 320 k-points) on 4 vCPUs (AMD EPYC), summing to 2.2 min.", "r²SCAN single point with band energies (5 atoms, 392 k-points, bands at 787 k-points): 16 s on 16 vCPUs (AMD EPYC).", "BoltzTraP2, band interpolation and Boltzmann transport, 3 runs (5 atoms, 5 bands): from 11 s (787 irreducible k-points) to 14 s (306 irreducible k-points) on 4 vCPUs (AMD EPYC), summing to 38 s.", "Together these used 16 vCPU-minutes."]}}